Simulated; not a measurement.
{"formula": "Mg2TiO4", "space_group": "P4_122", "property": "core-level binding energy in X-ray photoemission", "of": {"line": "O 1s"}, "method": {"name": "HSE06 without the valence electrons' spin–orbit coupling, with a core electron taken out of one atom in a supercell of 56 atoms, and the valence electrons relaxed (ΔSCF)", "program": "dft", "known_error": "In our tests without moments, this calculation in HSE06 missed 25 measured lines of B to Ti by 0.45 eV on average, mostly on the low side."}, "notes": ["The hole leaves the supercell charged. The DFT code adds 0.65 eV for its periodic images, with the electrons' permittivity of 3.8 to 3.9 that it gives in r²SCAN.", "Counted from the valence band's top, an energy tells as much of that top as of the atom's charge, and a spectrum that is counted from the Fermi level would lie higher.", "The sites of O are numbered as the structure lists them, and a value without a site is the mean over its atoms.", "The energies are the calculation's own, with no measured line to set their scale. In the supercell, the DFT code's search for a lower state of the electrons was off. Satellites, vibrations and surfaces are left out.", "The remaining notes are on the crystal's structure and ground state.", "In a wide-gap oxide of Ti, V, Nb, Ta, Mo or W, the gap in r²SCAN is typically 0 to 15% below the measured edge of absorption, by our tests."], "structure": {"cell": {"a": 5.978, "c": 8.395}, "sites": [["Mg", "4a", 0, 0.2484, 0], ["Mg", "4c", 0.2521, 0.2521, 0.375], ["Ti", "4b", 0.5, 0.2365, 0], ["O", "8d", 0.0265, 0.2627, 0.7523], ["O", "8d", 0.2607, 0.4831, 0.9834]], "relaxed_in": "r²SCAN", "starting_structure": "a calculated one from the Materials Cloud three-dimensional crystals database, as copied in the data set Massive Atomic Diversity"}, "values": {"binding_energy_from_the_valence_band_top_eV": 526.21, "binding_energy_from_the_valence_band_top_by_site_eV": {"O1": 526.19, "O2": 526.24}, "counted_from": "the valence band's top"}, "ground_state": {"method": "r²SCAN", "program": "dft", "energy_above_hull_meV_per_atom": 5, "magnetic_order": "none"}, "notes_on_the_results": {"notes": ["The same calculation in plain r²SCAN gives a mean of 527.62 eV. Part of that difference is the core's own, and alike in all of the element's crystals."]}, "run_times": {"this_property": ["HSE06 single point (28 atoms, 18 k-points): 77 s on 16 vCPUs (Intel Xeon).", "r²SCAN DFPT permittivity and Born charges with their ground state (28 atoms, 36 k-points): 3.6 min on 16 vCPUs (Intel Xeon).", "pydefect, image-charge correction: 1 s on 4 vCPUs (AMD EPYC).", "HSE06 ΔSCF core-level binding energy from a ground state and a spin-polarised core-hole run, 2 runs (56 atoms, 9 k-points): 11 to 14 min each on 16 vCPUs.", "r²SCAN single point (28 atoms, 18 k-points): 9 s on 4 vCPUs (Intel Xeon).", "r²SCAN ΔSCF core-level binding energy from a ground state and a spin-polarised core-hole run, 2 runs (56 atoms, 9 k-points): 33 to 56 s each on 16 vCPUs.", "Together these used 8.3 vCPU-hours."]}}